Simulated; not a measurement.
{"formula": "HfNb2", "space_group": "I4/mmm", "property": "relaxed structure and formation energy", "method": {"name": "r²SCAN", "program": "dft", "known_error": "On alloys and other crystals with few anions or none in our tests, it missed measured formation enthalpies by 0.05 eV per atom and volumes by 1.5% on average. Its competing phases and elements may have used any of our builds. Put on one zero, their energies agreed within 0.13 meV per atom in nine of ten, but about one magnetic run in fifty ended in another state."}, "notes": ["A learned potential took the relaxation's first steps, and DFT finished it. No distortion of lower symmetry was looked for, except any that an order of spins or orbitals brings, so the crystal may be unstable against one.", "The values with spin–orbit coupling rest on a further run, with no atom moved. All the others leave it out.", "The hull is built from a list of measured and predicted phases of these elements, in the same method. Most of those were relaxed by a learned potential and then loosely by DFT, which in a few left the potential's cell as it was.", "In our tests the cohesive energies of 22 transition metals missed by 0.4 eV per atom on average, and a compound carries its elements' errors in proportion.", "The states at the Fermi level are averaged over about 0.1 eV.", "The formation energy is relative to hcp Hf and bcc Nb."], "values": {"formation_energy_eV_per_atom": 0.042, "energy_above_hull_meV_per_atom": 42, "cohesive_energy_eV_per_atom": 6.37, "band_gap_eV": 0.0, "states_at_fermi_level_per_eV_per_atom": 1.33, "unenhanced_sommerfeld_coefficient_mJ_per_K2_per_mol_of_atoms": 3.14, "density_g_per_cm3": 10.38, "volume_Å3_per_atom": 19.42, "magnetic_order": "none", "formation_energy_with_spin_orbit_eV_per_atom": 0.038, "band_gap_with_spin_orbit_eV": 0.0, "states_at_fermi_level_with_spin_orbit_per_eV_per_atom": 1.32, "dimensions_of_bonding": 3, "is_polar": false, "nearest_neighbours_Å": {"Nb–Nb": 2.77, "Hf–Nb": 3.02}, "neighbours": {"Hf": "10 Nb (8 at 3.02 and 2 at 3.26 Å) and 4 Hf at 3.37 Å", "Nb": "8 Nb (4 at 2.77 and 4 at 3.37 Å) and 5 Hf (4 at 3.02 and 1 at 3.26 Å)"}, "lowest_mixture_of_other_formulas": [{"formula": "Nb", "share_of_atoms": 0.667}, {"formula": "Hf", "share_of_atoms": 0.333}], "energy_above_that_mixture_meV_per_atom": 42}, "structure": {"cell": {"a": 3.374, "c": 10.237}, "sites": [["Hf", "2a", 0, 0, 0], ["Nb", "4e", 0, 0, 0.3184]], "relaxed_in": "r²SCAN", "before_relaxation": {"source": "a calculated one from the Alexandria database", "space_group": "I4/mmm", "cell": {"a": 3.383, "c": 10.254}, "sites": [["Hf", "2a", 0, 0, 0], ["Nb", "4e", 0, 0, 0.319]]}}, "notes_on_the_results": {"notes": ["Another structure of this formula, one from OQMD in space group P6_3/mmc, lies 15 meV per atom below the crystal. That structure has a formation energy of 0.027 eV per atom and 19.7 Å³ per atom, and is listed with 12 atoms in its primitive cell. On its own mesh of k-points, that structure's gap is zero in r²SCAN.", "No lower state came from starting with parallel or opposed spins."]}, "run_times": {"relaxation_and_ground_state": ["The learned potential PET-MAD, first guess at the structure, which DFT may not use (3 atoms): 16 s on 4 vCPUs (AMD EPYC).", "r²SCAN single point, 16 runs: from 6 s (3 atoms, 147 k-points, spin-polarised) to 15 s (6 atoms, 288 k-points, spin-polarised, light settings) on 4 vCPUs (AMD EPYC), summing to 2.9 min.", "r²SCAN relaxation (3 atoms, 800 k-points, 5 steps): 12 s on 4 vCPUs (AMD EPYC).", "r²SCAN relaxation (3 atoms, 4,000 k-points, 6 steps): 12 s on 16 vCPUs (AMD EPYC).", "r²SCAN single point with band energies (3 atoms, 800 k-points, bands at 348 k-points): 10 s on 4 vCPUs (AMD EPYC).", "r²SCAN single point with density of states (3 atoms, 3,087 k-points): 13 s on 4 vCPUs (AMD EPYC).", "r²SCAN+SOC single point with density of states (3 atoms, 3,087 k-points): 14 s on 16 vCPUs (AMD EPYC).", "Together these used 22 vCPU-minutes."]}}